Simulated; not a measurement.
{"formula": "SmTe", "space_group": "Fm-3m", "property": "relaxed structure and ground state", "method": {"name": "HSEsol", "program": "dft", "in_general": "The crystal is relaxed with density functional theory in a plane-wave PAW code, using HSEsol, a hybrid of PBEsol with a quarter of exact exchange at short range, with spin. DFT starts from a learned potential's guess (PET-MAD or PET-OMat) where that lies near the starting structure, and from the starting structure too where the guess goes far. A few collinear magnetic orders are tried wherever a moment survives, and the relaxation keeps the starting symmetry unless such an order lowers it. All this is at 0 K, for perfectly ordered crystals, without zero-point energy, spin–orbit coupling, a Hubbard U or long-range dispersion forces. Here r²SCAN relaxes each crystal first and searches its magnetic orders. HSEsol then relaxes it again on a coarser k-mesh, and its energy is corrected to the usual mesh by the change that r²SCAN shows between the two. In HSE06, where we tested it, that leaves an error of about 2 meV per atom in an insulator, and up to 20 in a metal. Where both functionals give a crystal no moments and a gap of over 0.15 eV, and r²SCAN shows that the coarser mesh displaces its structure, that is corrected in the same way.", "caveats": ["Sm's 4f electrons are in the valence, without spin–orbit coupling or multiplets, so its moment is a spin moment alone. The real Sm²⁺ ion has no moment in its ground state, since its orbital moment cancels its spin. So the magnetic order here isn't real, though in our tests with r²SCAN+U it moved the gap by 0.5 eV.", "Spin–orbit coupling, which is left out, may narrow or close this gap. In our tests on 257 tellurides, pooled over methods from PBE and r²SCAN to hybrids and G₀W₀, it took 0.2 eV off the gap in the median, and up to 0.6.", "HSEsol keeps HSE06's screening length, which HSE06's authors chose partly by its agreement with 13 solids' measured band gaps, and this crystal may have been among them.", "Its ground states have the 4f electrons of Sm in the valence, without multiplets, so a moment is a spin moment alone. The real Sm²⁺ ion has no moment in its ground state, since its orbital moment cancels its spin. So the magnetic order here isn't real, though in our tests with r²SCAN+U it moved the gap by 0.5 eV."]}, "notes": ["Sm's 4f electrons are in the valence, without spin–orbit coupling or multiplets, so its moment is a spin moment alone. The real Sm²⁺ ion has no moment in its ground state, since its orbital moment cancels its spin. So the magnetic order here isn't real, though in our tests with r²SCAN+U it moved the gap by 0.5 eV."], "values": {"volume_Å3_per_atom": 35.09, "density_g_per_cm3": 6.58, "band_gap_eV": 0.11, "least_direct_gap_eV": 0.55, "magnetic_order": "ferromagnetic", "net_spin_moment_μB_per_formula_unit": 6.0, "largest_atomic_spin_moment_μB": 5.92}, "structure": {"cell": {"a": 6.548}, "sites": [["Sm", "4a", 0, 0, 0], ["Te", "4b", 0.5, 0.5, 0.5]], "relaxed_in": "HSEsol", "starting_structure": "a measured one from the Crystallography Open Database", "before_relaxation": {"space_group": "Fm-3m", "cell": {"a": 6.58}, "sites": [["Sm", "4a", 0, 0, 0], ["Te", "4b", 0.5, 0.5, 0.5]]}}, "measured": ["Measured at an unlisted temperature: a = 6.580 Å (Miller et al., Proceedings of the Conference of Rare Earth Research, 2nd, Colorado, page 233, 1962; COD 1541234). The relaxed volume is 1.4% smaller."], "notes_on_the_results": {"notes": ["Relaxed SmTe: space group Fm-3m, 2 atoms in the primitive cell, 35.09 Å³ per atom, 6.58 g/cm³", "Neighbours: Sm has 6 Te at 3.27 Å [SmTe₆ octahedron]. Te has 6 Sm at 3.27 Å.", "DFT ends in this structure both from the starting structure and from a learned potential's guess.", "Elemental Sm couldn't be calculated in HSEsol, so there is no formation energy.", "Magnetism: undecided, since the states that were compared may fill their orbitals differently. The results here are for the one that ends lowest, which is ferromagnetic, with a net moment of 6.00 μB per formula unit (μ₀M = 0.996 T). That doubt is from r²SCAN's search. The pairs that Te bridges at over 140° are Sm–Te–Sm at 6.55 Å (180°). The moments within atomic spheres, whose radii are about 0.4 of each atom's shortest bond and so grow with it, are Sm 5.92, Te −0.06 μB. This order is the lowest that a search in r²SCAN found from 13 collinear starts.", "r²SCAN had relaxed the crystal to 34.84 Å³ per atom.", "Band gap (HSEsol): 0.11 eV, indirect, from Γ to X. Both edges belong to the majority spin. The least direct gap within one spin is 0.55 eV, at X. Spin–orbit coupling, which is left out, may narrow or close this gap. In our tests on 257 tellurides, pooled over methods from PBE and r²SCAN to hybrids and G₀W₀, it took 0.2 eV off the gap in the median, and up to 0.6. On this structure r²SCAN has no gap."]}, "run_times": {"this_calculation": ["The learned potential PET-OMat, first guess at the structure, which DFT may not use (2 atoms): 9 s on 4 vCPUs (AMD EPYC).", "r²SCAN single point, 19 runs (spin-polarised): from 3 s (2 atoms, 6×6×6 k-mesh) to 86 s (8 atoms, 256 k-points, light settings) on 4 vCPUs, summing to 5.0 min.", "r²SCAN single point (4 atoms, 1,400 k-points, spin-polarised): 39 s on 16 vCPUs (Intel Xeon).", "r²SCAN relaxation, 4 runs (2 atoms, spin-polarised): from 10 s (8×8×8 k-mesh, 3 steps) to 51 s (3,456 k-points, 4 steps) on 4 vCPUs (AMD EPYC), summing to 1.9 min.", "r²SCAN relaxation, 2 runs (4 atoms, spin-polarised, 4 steps): 66 s (1,400 k-points) and 75 s (1,728 k-points) on 16 vCPUs.", "r²SCAN+U single point, 11 runs (spin-polarised): from 2 s (2 atoms, 5×5×5 k-mesh) to 42 s (8 atoms, 256 k-points, light settings) on 4 vCPUs (AMD EPYC), summing to 2.2 min.", "r²SCAN+U single point (4 atoms, 1,728 k-points, spin-polarised): 15 s on 16 vCPUs (AMD EPYC).", "r²SCAN+U search for the lowest filling of the orbitals, 2 runs (2 atoms, 4×4×4 k-mesh, spin-polarised, light settings): 2 to 5 s each on 4 vCPUs (AMD EPYC).", "HSEsol single point, 4 runs (spin-polarised): from 57 s (2 atoms, 864 k-points) to 50 min (4 atoms, 432 k-points) on 16 vCPUs, summing to 58 min.", "PBEsol+U single point, 6 runs (spin-polarised): from 1 s (2 atoms, 4×4×4 k-mesh) to 4 s (4 atoms, 32 k-points) on 4 vCPUs, summing to 15 s.", "PBEsol+U search for the lowest filling of the orbitals, 3 runs (spin-polarised, light settings): from 3 s (2 atoms, 4×4×4 k-mesh) to 23 s (4 atoms, 32 k-points) on 4 vCPUs (AMD EPYC), summing to 30 s.", "HSEsol relaxation (2 atoms, 864 k-points, spin-polarised, 3 steps): 7.0 min on 16 vCPUs (Intel Xeon).", "HSEsol relaxation, with its SCF unconverged, 2 runs (4 atoms, 432 k-points, spin-polarised): 2.2 to 4.6 min each on 16 vCPUs (AMD EPYC).", "r²SCAN single point with band energies, 2 runs (2 atoms, 14×14×14 k-mesh, spin-polarised): 34 s (bands at 5 k-points) and 39 s (bands at 108 k-points) on 4 vCPUs (Intel Xeon).", "HSEsol single point with band energies, 3 runs (2 atoms, 6×6×6 k-mesh, spin-polarised): from 29 s (bands at 2 k-points) to 70 s (bands at 3 k-points) on 16 vCPUs, summing to 2.4 min.", "Together these used 21 vCPU-hours."]}}